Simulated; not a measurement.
{"formula": "KAu(IO3)4", "space_group": "C2", "property": "lattice thermal conductivity", "of": {"temperature_K": 600}, "method": {"name": "the phonons' Boltzmann equation with three-phonon, four-phonon and isotope scattering, and wave-like tunnelling between branches, on forces from r²SCAN", "program": "The DFT code, phono3py 4.13 and FourPhonon 1.3, with our own scripts for the force constants", "known_error": "In our tests near 300 K, some in PBEsol, crystals that were too anharmonic for this method or had imaginary modes came out at 0.3 to 4 times the measured value."}, "notes": ["The crystal is taken as perfectly ordered, and any mixing of its elements on one kind of site, as in a solid solution, would usually lower the conductivity, and greatly if their masses differ widely.", "An element's sites are numbered in the order in which the structure lists them.", "Wavevectors q are in the reciprocal axes of the conventional cell.", "The values leave out spin–orbit coupling.", "The remaining notes are on the crystal's structure and ground state.", "In our tests on compounds of Rh, Ir, Pd, Pt or Au with oxygen or a halogen, the gap in r²SCAN was typically 30 to 50% narrower than HSE06's, which may itself be too wide."], "caution": "Some of these results are doubtful; see the notes after them.", "values": {"conductivity_W_per_m_K": null}, "structure": {"cell": {"a": 13.477, "b": 5.485, "c": 8.373, "beta": 108.96}, "sites": [["K", "2a", 0, -0.008, 0], ["Au", "2b", 0, 0.8187, 0.5], ["I", "4c", 0.1533, 0.506, 0.3423], ["I", "4c", 0.1786, 0.5553, 0.8341], ["O", "4c", 0.0263, 0.4297, 0.1983], ["O", "4c", 0.1029, 0.8366, 0.7308], ["O", "4c", 0.1177, 0.82, 0.4043], ["O", "4c", 0.15, 0.3466, 0.5291], ["O", "4c", 0.1984, 0.1473, 0.1888], ["O", "4c", 0.1962, 0.6819, 0.0409]], "relaxed_in": "r²SCAN", "starting_structure": "a calculated one from the Materials Project"}, "ground_state": {"method": "r²SCAN", "program": "dft", "energy_above_hull_meV_per_atom": 0, "magnetic_order": "none"}, "notes_on_the_results": {"notes": ["The conductivity isn't settled, since at 600 K the calculated widths of its phonons are on average 10.9% of their frequencies, and we trust this perturbation theory only up to 8%. Without four-phonon scattering, whose calculated rates are unsure once they are so high, the mean width would be 5.5%. The fitted force constants give no imaginary phonon.", "The solution itself came to 0.64 W/(m K), as a mean over directions. That and the figures below may be far off, and count as no values. In our tests, crystals that were too anharmonic mostly came out at 0.4 to 0.9 times their measured conductivities, but CuI at 4 times. The force constants were fitted to the forces in 142 randomly displaced supercells, with Born charges found by perturbation theory with r²SCAN.", "By direction, the solution came to 0.71 W/(m K) along a, 0.40 along b and 0.77 along c, and its principal values are 0.40, 0.71 and 0.81. The lowest lies along b.", "The heat capacity is 2.36 MJ/(m³ K). In displacements as large as classical thermal motion's, the cubic forces are 22% of the harmonic ones. The strongest bonds set that figure, which says little of a loosely held atom. Over all the modes, most of which carry little heat, the phonons' widths are on average 10.9% of their frequencies, and would be 5.5% without four-phonon scattering. Four-phonon collisions make 30% of the scattering of those that carry the heat.", "Half of the heat is carried by phonons below 28 cm⁻¹, and nine tenths below 283, in a spectrum that reaches 823 and whose widest gap runs from 364 to 501. Half is carried by free paths of over 4.2 nm, in modes that hold 0.67% of the heat capacity. Half is carried by phonons that are faster than 1.6 km/s, and half by those that live longer than 2.4 ps. These medians follow whichever modes still carry the heat, so more scattering can raise them. Those figures are of the mean over directions. In the worst one, half of the heat is carried by modes that hold 0.26% of the heat capacity, and the carriers' velocities have a median component that way of 1.0 km/s, and their lifetimes a median of 3.1 ps. In the best, those are 0.50%, 1.2 km/s and 2.0 ps.", "By frequency, in steps of 100 cm⁻¹ from zero, the shares of the heat are 80, 6, 5, 4, 0, 0 and 2%, with 3% above 700. By branch, counted from the lowest at each wavevector, the first 6 carry 26, 25, 22, 1, 1 and 0%, and the other 48 together 23%.", "These are the 8 modes with the largest shares of the heat on this mesh of 378 wavevectors, each with its number of equivalent wavevectors, its frequency, speed and lifetime, and their joint share: branch 3 at q = (0, 1/9, 0), ×2, 15 cm⁻¹, 2.1 km/s, 13 ps, 3.2%; branch 2 at q = (0, 1/9, 1/7), ×4, 15 cm⁻¹, 1.9 km/s, 7.2 ps, 2.3%; branch 3 at q = (0, 1/9, 1/7), ×4, 26 cm⁻¹, 2.7 km/s, 3.3 ps, 2.2%; branch 2 at q = (1/3, 0, 0), ×2, 18 cm⁻¹, 2.0 km/s, 7.7 ps, 2.1%; branch 3 at q = (1/3, 1/9, 0), ×4, 31 cm⁻¹, 2.6 km/s, 2.9 ps, 2.1%; branch 2 at q = (0, 0, 1/7), ×2, 12 cm⁻¹, 2.1 km/s, 10 ps, 2.0%; branch 1 at q = (0, 0, 1/7), ×2, 10 cm⁻¹, 1.8 km/s, 13 ps, 1.9%; branch 3 at q = (1/3, 1/9, −1/7), ×4, 32 cm⁻¹, 2.6 km/s, 2.8 ps, 1.9%. The modes nearest Γ also stand for the longer waves that the mesh misses, so their shares, and those of the lowest frequencies, depend on the mesh. The four-phonon rates are sampled at random, so the lifetime and share of a mode that is scattered mostly that way can be far off.", "It would be 23% higher without four-phonon scattering, the same with one isotope of each element, and the same by relaxation times, which treat every collision as resisting the flow. Tunnelling between modes gives 62% of it, or 0.40 W/(m K), which is left out of the shares of the heat above. Our own correction for the longest sound waves, which phono3py's mesh samples poorly, gives 6% of the conductivity. In grains of 100 nm, whose walls scatter every phonon, it is 0.62 W/(m K), or 97% as much. That includes 0.40 W/(m K) of tunnelling, which was calculated again with the walls' scattering added to the modes' widths. Of the heat in those grains, tunnelling aside, half is carried below 31 cm⁻¹ and nine tenths below 292, and the lowest three branches carry 71%. With tunnelling, the conductivity within such a grain is 0.70 W/(m K) along a, 0.39 along b and 0.76 along c. Tunnelling isn't calculated again for the mean values without four-phonon scattering and with one isotope of each element, but is held at 0.40 W/(m K).", "By the fitted force constants, the lowest optical mode at Γ is 56 cm⁻¹, with 63% of its kinetic energy on I (44% on I1 and 18% on I2) and 35% on O (12% on O3); and the lowest mode of the waves that double the cell, at q = (1/2, 1/2, 1/2), is 30 cm⁻¹, with 44% of its kinetic energy on I (28% on I2 and 15% on I1), 30% on Au and 21% on O. Under 40 cm⁻¹ the fit can be off by tens of cm⁻¹, and can hide a weak instability. A mode can be low because its atoms are heavy, so these shares needn't show which atom is held most loosely.", "At 600 K its phonons are strongly damped. Heat then also shifts their frequencies, which is left out, and can change the value by a third or more.", "A separate calculation of its harmonic spectrum, by frozen waves, found no imaginary mode at its own wavevectors."]}, "run_times": {"this_property": ["Drawing of randomly displaced supercells: 2 s on 4 vCPUs (AMD EPYC).", "r²SCAN single point, 136 runs: from 5 s (90 atoms, 2 k-points) to 43 s (90 atoms, 4 k-points) on 16 vCPUs, summing to 39 min.", "r²SCAN single point, 10 runs (54 atoms): from 24 s to 44 s (both of those: 4 k-points) on 4 vCPUs (Intel Xeon), summing to 5.5 min.", "r²SCAN DFPT permittivity and Born charges with their ground state (18 atoms, 50 k-points, further k-points of its own for the field's response): 20 s on 16 vCPUs (Intel Xeon).", "phono3py and FourPhonon, phonon Boltzmann transport with three-phonon scattering and randomly sampled four-phonon processes, after a fit of force constants to given forces (18 atoms, 378 three-phonon q-points): 10 min on 16 vCPUs (AMD EPYC).", "Together these used 14 vCPU-hours."]}}